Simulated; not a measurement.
{"formula": "EuNiIn2", "space_group": "Cmcm", "property": "optical response and colour of a metal", "method": {"name": "r²SCAN", "program": "dft", "known_error": "In our tests on 21 metals, its reflectance near 633 nm missed the measured one by 4 percentage points in the median, but by 19 to 28 in copper, TiN and AuAl₂, and in an earlier test by 38 in VN."}, "notes": ["The spectrum is that of independent particles, without local fields or spin–orbit coupling. The free electrons' damping isn't calculated, but taken as 0.1 eV. The transitions between bands are smeared by 0.1 eV, and their lifetimes, which would smooth peaks and dips, are left out.", "A reflectance is a flat surface's at normal incidence, and the colour is that of its mirror reflection in daylight. They and ε are means over polarisations. The film is free-standing and has that mean ε, and the sunlight is AM1.5G. The sphere is far smaller than the wavelength, and a value for a range is a mean over photon energy.", "These are the figures of the magnetic order that is given, and can change much with that order. The plasma energy and colour can be far off if the moments are false. r²SCAN misplaces the f levels of Eu, so the transitions from or to them are unreliable.", "The lowest plasmon is taken as the first energy at which ε₁ rises through zero with an ε₂ under 2, or under 5 if that zero is sharp. The strongest peak of energy loss can lie far higher. Over 8 eV ε₁ often grazes zero, so the plasmon can be many eV wide, and another zero could have counted. Its energy hasn't been tested against measurement.", "The remaining notes are on the crystal's structure and ground state.", "r²SCAN puts Eu's filled 4f levels too high, which narrows the gap of a compound of divalent Eu or closes it, and its volume can be 5% too small.", "r²SCAN can choose the wrong magnetic order in a metal."], "caution": "The crystal's structure or ground state is in some doubt; see the notes after the results.", "values": {"unscreened_plasma_energy_of_free_electrons_eV": 3.75, "least_unscreened_plasma_energy_over_polarisations_eV": 3.39, "polarisation_of_plasmon_and_onset": "along c", "lowest_plasmon_eV": 11.9, "interband_onset_eV": null, "reflectance_percent": {"450 nm": 50, "550 nm": 50, "633 nm": 49, "650 nm": 49}, "permittivity_at_633_nm": {"ε1": 1.7, "ε2": 17}, "interband_ε2": {"0.5 eV": 48, "0.75 eV": 37, "1 eV": 34, "1.25 eV": 24, "1.5 eV": 18, "2 eV": 18, "3 eV": 15, "5 eV": 6.8}, "colour_CIELAB": {"L*": 76, "a*": -1, "b*": 0, "C*": 1}, "sunlight_absorbed_by_an_opaque_piece_percent": 43, "daylight_through_a_10_nm_film_percent": 26, "width_of_hyperbolic_range_eV": 0.0, "absorption_of_a_small_sphere_in_water_um2_per_um3": {"400 to 700 nm": 16, "700 to 1350 nm": 6.6}, "mean_interband_ε2_from_800_to_2500_nm": 31}, "structure": {"cell": {"a": 4.37, "b": 10.64, "c": 7.615}, "sites": [["Eu", "4c", 0, 0.0573, 0.25], ["Ni", "4c", 0, 0.7808, 0.25], ["In", "8f", 0, 0.3457, 0.0529]], "relaxed_in": "r²SCAN", "starting_structure": "a measured one from the Crystallography Open Database"}, "ground_state": {"method": "r²SCAN", "program": "dft", "energy_above_hull_meV_per_atom": 30, "magnetic_order": "ferromagnetic"}, "notes_on_the_results": {"notes": ["The free electrons' plasma energy is 3.75 eV (3.8 along a, 3.4 along b and 4.1 along c). The plasmon is given for light polarised along c, where the crystal conducts best. That polarisation's ε₁ first rises through zero at 1.85 eV, but with an ε₂ of 13 that is too damped to count as a plasmon. The lowest zero that is sharp, or has little loss, is the plasmon at 11.90 eV.", "For light polarised along c, the ε₂ of the transitions between bands is already over 1 at 0.3 eV, the lowest energy that is looked at, so no onset is given. A clear window, in which it stays under 1 just above the plasmon, is looked for only where the plasmon lies under 5 eV.", "At 633 nm, by axis, ε is 1.3 + 15i along a, 2.3 + 25i along b and 1.5 + 13i along c. Depending on the polarisation, it reflects 47% along a, 56% along b and 44% along c, a contrast of 11 points by the unrounded values.", "The absorption of a small sphere of it in water has no strong, clear peak between 0.5 and 5 eV, but rises to 81 μm² per μm³ by 5 eV. The sphere's plasmon needs ε₁ near −3.5 and a small ε₂.", "From 2.07 eV to 2.92 eV, ε₁ is negative for one polarisation and positive for another, and that is the widest of several such stretches. But to count as hyperbolic it has to be larger in size than ε₂ in both, and no such range is 0.05 eV wide. Within that stretch it comes nearest at 2.35 eV, where ε is −0.52 + 14i along a, −4.4 + 21i along b and 3.1 + 15i along c.", "The remaining notes are on the crystal's structure and ground state.", "Learned potentials relaxed some other structures of this formula and put them higher, and DFT didn't calculate them, so one may still be lower."]}, "run_times": {"this_property": ["r²SCAN single point with independent-particle optics (8 atoms, 768 k-points, 85 empty bands, spin-polarised): 16 min on 16 vCPUs (AMD EPYC)."]}}